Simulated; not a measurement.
{"kind": "a ferroelectric domain wall's energy and its barrier to moving", "material": "LiTaO₃", "phase": "the lithium niobate structure (R3c, on hexagonal axes), whose non-polar parent is R-3c", "condition": "a bulk crystal strained across its polar axis, by −3% in both directions, with c relaxed, as in a film", "wall": "180° wall on (11-20), the Y wall", "method": "Plane-wave PAW DFT at 0 K, with no applied field and no zero-point energy, in our DFT code, whose builds are named with the runs below. The main method is r²SCAN+rVV10, on whose forces the structures were relaxed. The periodic cell has 110 sites and two walls, and is 27 Å long. Its first two vectors are the single domain's, and its third was free, under that domain's own stress, so that the energies are enthalpies. The two domains were joined at a plane and relaxed, from 2 starts. The learned potential PET-MAD then relaxed 45 shaken or shifted copies of one wall, and DFT tried 1 of the other forms that it found. The step is a climbing elastic band of 15 images, on which one wall moves by 2.48 Å to its next like place, everywhere at once. PET-MAD relaxed 4 starting paths, and DFT 1 of them, with steps that the potential proposed. Since the path can have several humps, each method's barrier is its highest single point among the images that lie over 60% of the way up its band, or up the main method's, less any that ties with the top. LDA and HSE06 may have a lower path of their own, or a higher point between two images. All that was done again in r²SCAN and PBEsol, each from its own relaxed crystal. The values in LDA and HSE06 are single points on the main method's structures, stretched to each one's own lattice, which tend to agree better than separate relaxations would. Our DFT code's energies are on a 4×4×1 k-mesh through Γ, where the relaxations and the images of the band had a coarser, shifted 2×4×1, on which a barrier and its field can be a tenth higher, at a cutoff of 540 eV (510 in HSE06). Its search for lower electronic states was on for each of those points, which were closed shells, without spin. A real wall moves far more easily, by small nuclei and with the help of heat.", "numerical_checks": "In a few early wurtzites and PbTiO₃, VASP's wall energies and barriers on the same structures lay within 3% of these. In 19 walls a search three times as wide changed no energy by over 0.1%, and lowered no barrier by over 3.4 mJ/m² (7%). In short cells of 17 wurtzites and PbTiO₃ the RPA's wall energies lay 3 to 14% over r²SCAN's, and its barriers within 9%. In AgI, CuI and CuBr its energies were 25 to 290% higher, and its barriers up to 41%. In nine fluorites its energies lay within 3%, but for the Pbca wall's, which were about 10 mJ/m² (35 to 71%) lower, and its barriers were up to 54% higher. In longer cells GaN's values moved by under 1%, and the energy and barrier of PbTiO₃'s 90° wall by 1.5 and 11%.", "series": ["The 180° wall on (11-20), the Y wall, in bulk LiTaO₃ that is strained across its polar axis, changing the biaxial strain"], "lab_check": "No measured barrier or binding energy was found, nor any directly measured wall energy, so those are unchecked. The main method met all three marks on walls' structure, which were set beforehand. Across LiNbO₃'s Y wall Nb's shift changes by 55.5 pm, against an imaged 55 (1% more), and goes from −90% to +90% in 4.8 Å, against 2.6 to 5.2 (arXiv:1807.06525). The Y wall is 11% lower than the X wall, and is the one that real domains favour (as quoted in arXiv:1611.02059).", "wall_energy_mJ_per_m2": {"r²SCAN+rVV10": 101.1, "r²SCAN": 98.0, "PBEsol": 84.6, "LDA": 80.0, "HSE06": 88.3}, "barrier_to_one_step_mJ_per_m2": {"r²SCAN+rVV10": 55.1, "r²SCAN": 48.2, "PBEsol": 45.0, "LDA": 55.2, "HSE06": 40.2}, "agreement": "The methods agree on the sign of the wall's energy, and span 21% of the largest value. The methods agree on the sign of the barrier, and span 27% of the largest value.", "frame": "The wall lies in the xy plane, with the domain A above it and B below, and a step moves it upwards, so that B grows. From the non-polar parent, A's cations are shifted against its anions towards +x, and B's towards −x, and at a 90° wall both towards +z as well. A row is a line of atoms along x.", "in_r²SCAN+rVV10": {"single_domain": {"lattice_Å": {"a": 4.963, "c": 14.031}, "tensile_stress_GPa": {"a": -8.4, "c": 0.0}, "change_of_polarisation_as_the_wall_passes_by_Berry_phases_µC_per_cm2": 138.2}, "expansion_across_the_wall_pm": 1, "offset_of_A's_Ta_lattice_from_B's_along_x_and_y_pm": [17, -1], "width_2ξ_of_a_tanh_profile_Å": 2.7, "largest_polar_shift_along_y_in_the_wall_Å": 0.05, "rows_across_the_wall": {"columns": "element, height above the wall (Å), shift along x (Å) from the middle of its 6 oxygens, or for Li of the triangle that it passes through", "rows": ["Ta -6.2 -0.205", "Li -6.2 -0.754", "Ta -3.7 -0.195", "Li -3.7 -0.731", "Ta -1.2 -0.112", "Li -1.2 -0.677", "Ta 1.3 0.113", "Li 1.3 0.677", "Ta 3.7 0.197", "Li 3.7 0.732", "Ta 6.2 0.207", "Li 6.2 0.751"]}, "bonds_and_charges": {"about": "An ion's neighbours are the counter-ions within 1.27 times the mean of its three shortest bonds.", "in_a_domain": {"Li": {"ions_by_number_of_neighbours": {"6": 2}, "shortest_mean_longest_bond_Å": [1.947, 2.08, 2.214], "least_and_most_Bader_charge": [0.9, 0.9]}, "Ta": {"ions_by_number_of_neighbours": {"6": 2}, "shortest_mean_longest_bond_Å": [1.898, 1.982, 2.067], "least_and_most_Bader_charge": [3.04, 3.04]}, "O": {"least_and_most_Bader_charge": [-1.31, -1.31]}}, "within_2.9_Å_of_the_wall": {"O": {"least_and_most_Bader_charge": [-1.36, -1.27]}, "Li": {"ions_by_number_of_neighbours": {"6": 4}, "shortest_mean_longest_bond_Å": [1.922, 2.09, 2.355], "least_and_most_Bader_charge": [0.9, 0.9]}, "Ta": {"ions_by_number_of_neighbours": {"6": 4}, "shortest_mean_longest_bond_Å": [1.913, 1.975, 2.051], "least_and_most_Bader_charge": [3.06, 3.06]}}, "the_same_at_the_top_of_the_step": {"O": {"least_and_most_Bader_charge": [-1.36, -1.28]}, "Li": {"ions_by_number_of_neighbours": {"3": 1, "6": 3}, "shortest_mean_longest_bond_Å": [1.847, 2.053, 2.355], "least_and_most_Bader_charge": [0.9, 0.9]}, "Ta": {"ions_by_number_of_neighbours": {"6": 4}, "shortest_mean_longest_bond_Å": [1.906, 1.974, 2.069], "least_and_most_Bader_charge": [3.05, 3.07]}}}, "step": {"wall's_area_in_the_cell_Å2": 40.2, "images'_energies_meV": [0, 19, 60, 105, 136, 144, 131, 110, 100, 114, 134, 144, 133, 102, 58, 18, 0], "share_of_the_step's_dipole_by_formal_charges": [0.0, 0.05, 0.11, 0.17, 0.23, 0.29, 0.36, 0.43, 0.51, 0.58, 0.64, 0.71, 0.77, 0.83, 0.89, 0.95, 1.0], "furthest_move": "Li, by 1.29 Å", "field_that_would_tilt_every_image_below_the_start_to_first_order_MV_per_cm": 7.1}}, "in_r²SCAN": {"lattice_Å": {"a": 4.983, "c": 14.062}, "tensile_stress_GPa": {"a": -8.2, "c": 0.0}, "change_of_polarisation_as_the_wall_passes_by_Berry_phases_µC_per_cm2": 137.3, "width_2ξ_Å": 2.8}, "in_PBEsol": {"lattice_Å": {"a": 4.984, "c": 14.038}, "tensile_stress_GPa": {"a": -7.7, "c": 0.0}, "change_of_polarisation_as_the_wall_passes_by_Berry_phases_µC_per_cm2": 134.0, "width_2ξ_Å": 2.7}, "band_edges": {"about": "On the k-mesh, with the potentials lined up in the middles of the domains.", "r²SCAN+rVV10": {"gap_of_a_single_domain_eV": 4.464, "gap_of_the_cell_with_walls_eV": 4.093, "shifts_of_its_valence_and_conduction_edges_eV": [0.05, -0.32]}, "HSE06": {"gap_of_a_single_domain_eV": 5.524, "gap_of_the_cell_with_walls_eV": 5.146, "shifts_of_its_valence_and_conduction_edges_eV": [0.06, -0.32]}}, "structure_in_r²SCAN+rVV10": {"about": "The atoms within 5.5 Å of the plane where the domains were joined, in Å.", "cell": [[14.031, 0.0, 0.0], [-4.677, 2.865, 0.0], [4.678, 1.433, 27.317]], "atoms": ["O 3.420 1.527 -5.353", "O -1.253 1.281 -5.273", "O 1.090 -0.161 -4.689", "O 5.764 0.092 -4.574", "O 10.437 -0.121 -4.418", "Li 7.372 1.381 -3.731", "Li 0.347 1.363 -3.733", "Ta 4.392 1.358 -3.731", "Ta -2.626 1.357 -3.730", "O 3.416 -0.114 -3.046", "O 12.775 0.104 -2.884", "O 3.412 2.700 -2.773", "O 5.740 1.292 -2.179", "O 10.408 1.544 -2.123", "O 1.077 1.336 -1.928", "Li 2.651 -0.024 -1.277", "Li 9.683 -0.028 -1.271", "Ta -0.247 -0.004 -1.239", "Ta 6.770 -0.019 -1.241", "O 8.081 1.347 -0.586", "O 3.301 1.515 -0.327", "O -1.384 1.274 -0.354", "O -3.705 2.652 0.322", "O 5.657 0.029 0.348", "O 5.547 2.821 0.581", "Li 8.622 1.330 1.265", "Li 1.624 1.327 1.271", "Ta 4.521 1.307 1.235", "Ta 11.536 1.320 1.236", "O -1.480 2.831 1.923", "O 12.567 0.011 2.175", "O 3.219 2.623 2.117", "O 5.529 1.199 2.877", "O 10.219 1.466 2.770", "O 0.858 1.414 3.041", "Li -0.746 2.806 3.729", "Li 6.256 2.784 3.727", "Ta 9.239 2.807 3.726", "Ta 2.223 2.809 3.726", "O 7.867 1.425 4.411", "O 3.180 1.462 4.682", "O 12.545 1.210 4.570", "O 10.207 2.639 5.352", "O 0.846 2.888 5.264"]}, "run_times": ["r²SCAN+rVV10 relaxation of the unit cell in our DFT code, with starts or steps proposed by the learned potential PET-MAD, and its Berry phases, 2 runs (10 atoms): 64 to 75 s each on 8 vCPUs (AMD EPYC).", "r²SCAN+rVV10 relaxations and elastic bands of a clean wall in our DFT code, with starts or steps proposed by the learned potential PET-MAD (110 atoms): 1,439 s on 16 vCPUs (AMD EPYC).", "r²SCAN+rVV10 elastic band in our DFT code, repeated with more images, with starts or steps proposed by the learned potential PET-MAD (110 atoms): 1,089 s on 16 vCPUs (AMD EPYC).", "r²SCAN+rVV10 single points in our DFT code, with a search for lower electronic states (110 atoms): 2,088 s on 16 vCPUs (AMD EPYC).", "LDA relaxation of the unit cell in our DFT code, with starts or steps proposed by the learned potential PET-MAD, and its Berry phases, 2 runs (10 atoms): 49 to 52 s each on 8 vCPUs (AMD EPYC).", "LDA single points in our DFT code, with a search for lower electronic states (110 atoms): 622 s on 16 vCPUs (Intel Xeon).", "HSE06 relaxation of the unit cell in our DFT code, with starts or steps proposed by the learned potential PET-MAD, 2 runs (10 atoms): 95 to 100 s each on 8 vCPUs (AMD EPYC).", "HSE06 single points in our DFT code, with a search for lower electronic states (110 atoms): 317 s on one H100.", "r²SCAN relaxation of the unit cell in our DFT code, with starts or steps proposed by the learned potential PET-MAD, and its Berry phases, 2 runs (10 atoms): 72 to 80 s each on 8 vCPUs (AMD EPYC).", "r²SCAN relaxations and elastic bands of a clean wall in our DFT code, with starts or steps proposed by the learned potential PET-MAD (110 atoms): 3,116 s on 16 vCPUs (Intel Xeon).", "r²SCAN elastic band in our DFT code, repeated with more images, with starts or steps proposed by the learned potential PET-MAD (110 atoms): 1,033 s on 16 vCPUs (Intel Xeon).", "r²SCAN single points in our DFT code, with a search for lower electronic states (110 atoms): 1,815 s on 16 vCPUs (AMD EPYC).", "PBEsol relaxation of the unit cell in our DFT code, with starts or steps proposed by the learned potential PET-MAD, and its Berry phases, 2 runs (10 atoms): 49 to 60 s each on 8 vCPUs (AMD EPYC).", "PBEsol relaxations and elastic bands of a clean wall in our DFT code, with starts or steps proposed by the learned potential PET-MAD (110 atoms): 961 s on 16 vCPUs (Intel Xeon).", "PBEsol elastic band in our DFT code, repeated with more images, with starts or steps proposed by the learned potential PET-MAD (110 atoms): 1,532 s on 16 vCPUs (Intel Xeon).", "PBEsol single points in our DFT code, with a search for lower electronic states (110 atoms): 822 s on 16 vCPUs (AMD EPYC)."]}